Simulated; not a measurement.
{"title": "A matched pair for the selective deposition of HfO₂: Hf(OtBu)₄, with BuSH as the inhibitor, on Cu(111) and on Si₃N₄", "precursor": "Hf(OtBu)₄ [tetrakis(tert-butoxo)hafnium]", "inhibitor": "BuSH [butanethiol]", "co-reactant": "H₂O [water]", "series": ["Selective deposition: each precursor, after BuSH [butanethiol], on two surfaces. The first is bare Cu(111), and the second is amorphous Si₃N₄ with 4.3 NH₂ and 4.3 NH per nm²", "Selective deposition: Hf(OtBu)₄ [tetrakis(tert-butoxo)hafnium], after each inhibitor, on two surfaces. The first is bare Cu(111), and the second is amorphous Si₃N₄ with 4.3 NH₂ and 4.3 NH per nm²"], "method": "Plane-wave PAW DFT, on periodic slabs. Learned potentials quenched any glass and proposed the poses and paths, and r²SCAN+rVV10 refined the lowest, so it gives the structures, bond lengths and charges. The other functionals' energies are single points on those structures, with hybrids only where the slab has a gap. A lower pose or path may exist, and only a few sorts of first reaction were searched. On a layer those were up to three sorts at what is left of the surface, and one attack on the inhibitor.", "known_errors": "Such calculations failed our test of whether they predict a measured selectivity. A kinetic rule, which we fixed beforehand, turned their energies into a call of growth on one surface, on the other, or with no selectivity. It was right for 22 of 50 published cases (44%), where always saying “no selectivity” is right for 25. Of the 25 selective cases it got 6 and had 3 backwards, and it called 9 of the other 25 selective. Where all the functionals agreed it was right for 19 of 38. On 24 further cases it got 11, as does that same guess. This tests the slabs, the energies and that rule together, and says nothing of any one energy's accuracy. The simpler comparisons of rates that are given here weren't tested themselves, and neither they nor the methods' agreement should be read as a forecast of whether or where a film grows. Each surface is one small, ideal patch, which is taken to stay as it is. A rate is that of the most reactive site that was found, however scarce, so a face with few such sites can seem as reactive as one with many. Steps, grain boundaries, dirt, later reactions, the precursor's decomposition in the gas and the growth of nuclei are left out, so a ratio of first steps' rates isn't a film's selectivity. This method's transition states missed our check against measurements: r²SCAN+rVV10 put 18 of 19, mostly of small molecules on silicon and metals, lower against the gas than experiments do, and was off by 0.38 eV on average (76% of their mean size, or 3.7 decades in a rate at 250 °C), and rev-vdW-DF2 by 0.30 eV (59%). A second check judged r²SCAN+rVV10's mean errors by pass marks that we fixed beforehand. Its measurements are mostly of small molecules, and its desorptions mostly of weakly bound ones, near 200 K. The 55 free-energy barriers to desorption from metals were 22% off, mostly too high, which passes, but is no better than guessing one value for all (rev-vdW-DF2 was 30% off, mostly too low, and misses). Without Au and Ag r²SCAN+rVV10's error is 32%, which would miss. The 31 on bare oxides and graphite were 18% off, which passes (rev-vdW-DF2 was 29% off, and misses). The 20 prefactors of desorption were 1.5 decades off, mostly too high, which only just passes, but is no better than guessing one value for all. The 16 free-energy barriers to a first reaction on metals were 26% off, mostly too low, which misses (rev-vdW-DF2 was 26% off, mostly too low, and misses). The 14 free-energy barriers to a layer's decomposition on metals were 51% off, mostly too high, which misses, and is no better than guessing one value for all (rev-vdW-DF2 was 50% off, and misses). The worst was four times too high, in a perfect layer that left its fragments no free site, and 3 more layers gave no value. The 10 chances that a precursor reacts at a collision were 4.2 decades off, too high in 8, which misses, and is no better than guessing one value for all (rev-vdW-DF2 was 4.0 decades off, too high in 8, and misses). About half of those references are our estimates from the dose that saturates a face, whereas the calculation is for its best site. The 12 chances that H₂ or CH₄ reacts at a collision with a metal were 1.6 decades off, too high in 12, which passes (rev-vdW-DF2 was 1.0 decades off, too high in 10, and passes). The 43 full layers' densities were 27% off, which misses. On metals the outcome was right for 42 of 43 molecules that react on heating, and 18 of 27 that leave whole, which misses. Another 5 of its slowest cases hadn't ended. No rate was checked for a precursor of Mo, Ru or Hf, on a native oxide, or for any precursor on a layer. The Si₃N₄ slab isn't in its lowest form. The values here count from the slab as it was prepared, unless they say otherwise.", "definitions": "Energies are electronic ones, in eV, with no zero-point term. A binding energy, a top and a reaction energy count from the surface and the molecule apart, and are negative where they lie lower. A reaction's top is its highest saddle, or what stands in for one, and its products may lie higher still. Its barrier is that top above the whole molecule's bound state, as it's given. No barrier was searched between that state and the gas or a path's start, so the desorption barrier is taken as the binding's size. A reaction's values are those of the site where its path was followed, and its product may lie lower at another. A table of the fastest reaction's rates takes each method's own fastest at each temperature. But on a layer each reaction's way in from the gas was followed too, and gives the top where it's the harder step. A layer's loss counts from the intact layer, with any co-reactant apart. It's that of one of the better-held molecules, so a weaker one may go sooner, and the last ones later. A method that has no value for it is given r²SCAN+rVV10's in the fates. Those and the uptakes are a freshly dosed layer's, before any co-reactant. A star marks what is bound to the surface, and ·H a molecule or ligand that has taken up a hydrogen.", "rates": {"about": "Rates are by transition-state theory, from each named method's energies on r²SCAN+rVV10's structures, with a value for each temperature. The spread is the range of the methods' logarithms. rev-vdW-DF2 and optB88-vdW are close kin, so their agreement shows little. Gases are ideal, with their translation, rigid rotation, symmetry number and spin. Calculated vibrations are r²SCAN+rVV10's harmonic ones, of the whole molecule and of the surface's light atoms that it engages. A small imaginary one counts as real, and any under 50 cm⁻¹ is raised to that. Estimated vibrations come from a rule of ours, which turns a gas's rigid motions into soft vibrations and is fitted to calculated ones, so their prefactors are only typical ones. On 919 calculated states, most of them outside that fit, it misses the free energy's thermal part by 12% on average (about 13-fold in a rate at 280 °C), and by far more with bulky ligands, so it's shifted to match a like calculated state where there is one. For a bulky precursor that is bonded or reacting on an insulator's layer, that shift instead comes from fits of ours to how tightly its structure is held, made on about 4,000 calculated states. With each face left out in turn, they miss those states' thermal part by 5% on average (about threefold in a rate at 250 °C). They're less sure in the most crowded states, and at a top that is no saddle. On a conductor's layer the same fits are used, and are less sure, since they were made on insulators. They're corrected there by half of their mean miss on the clean face, for that precursor or else for others. Every site is taken to cover 0.2 nm², to match the calculated one, to ignore its neighbours and to trap each molecule that strikes it while it's empty. Desorption follows from that by detailed balance. “At once” marks a constant over kT/h, about 10¹³ s⁻¹, where this theory fails and no spread is given. A reaction's rate is how fast an unreacted site is converted for good, if that were its only reaction. A product can fall back until its by-product leaves, or until a further step uses it up, which is assumed to take a second. Only the time that a site spends unreacted is counted, so a rate can exceed that step's. A layer's group that leaves as a molecule counts as lost only once it's in the gas. An H atom that splits off an arriving molecule on a metal is assumed not to return. The rate includes the wait for a molecule, so it can't exceed the collisions, and methods that all reach that limit may still differ on the barrier. Tunnelling, other conformers and a weakly bound molecule's free gliding are left out, so the spread isn't the whole error. These are single steps on an ideal face, and not rates of growth.", "celsius": [150, 250, 350], "pressures_Pa": {"precursor": 10, "inhibitor": 100, "co-reactant": 100}}, "surfaces": {"Cu(111)": {"is": "bare Cu(111)", "work_function_eV": {"r²SCAN+rVV10": 4.94}}, "Si₃N₄": {"is": "amorphous Si₃N₄ with 4.3 NH₂ and 4.3 NH per nm²", "note": "This is one patch of 1.2 nm² of one glass, whose sites differ from each other and from other patches'. Its top has tetrahedra that share an edge, which may be unusually reactive.", "slab's_band_edges_from_the_vacuum_eV": {"r²SCAN+rVV10": {"highest_filled": -4.53, "lowest_empty": -0.76}, "HSE06-D3(BJ)": {"highest_filled": -5.15, "lowest_empty": -0.75}}}}, "precursor_on_the_clean_surfaces": {"Cu(111)": {"cell": "1.48 nm², 108 atoms before the gas, 3×3 k-points and 540 eV", "whole_molecule": {"held_by": "4 bonds between its Hf and the face's Cu and 2 bonds between its O and the face's Cu", "shortest_distances_Å": {"its Hf to the face's Cu": 2.94, "its O to the face's Cu": 2.05}, "its_most_stretched_bond": "Hf–O, by 10%", "bader_charge_of_the_bound_molecule_e": -0.1, "binding_energy_eV": {"r²SCAN+rVV10": -1.62, "rev-vdW-DF2": -0.87, "optB88-vdW": -1.29, "spread": "0.75 eV (46%)"}, "vibrations": "calculated", "desorption": {"log10_prefactor_per_second_at_250_C": 22.0, "log10_rate_constant_per_second": {"r²SCAN+rVV10": [2.8, 6.5, 8.9], "rev-vdW-DF2": [11.7, "at once", "at once"], "optB88-vdW": [6.7, 9.7, 11.6], "spread": [8.9, null, null]}}}, "fastest_reaction_by_r²SCAN+rVV10_at_250_C": {"equation": "Hf(OtBu)₄ → Hf(OtBu)₃* + OtBu*", "doubts": ["Some of these results are doubtful; see the notes after them."], "sort": "scission of its Hf–OtBu bond", "lengths_at_its_top_Å": {"Hf–O, parting": 3.09}, "bader_charge_of_the_gas's_atoms_at_its_end_e": -0.12, "barrier_eV": {"r²SCAN+rVV10": 0.59, "rev-vdW-DF2": 0.52, "optB88-vdW": 0.53, "spread": "0.07 eV (12%)"}, "top_eV": {"r²SCAN+rVV10": -1.03, "rev-vdW-DF2": -0.35, "optB88-vdW": -0.76, "spread": "0.68 eV (66%)"}, "reaction_energy_eV": {"r²SCAN+rVV10": -1.97, "rev-vdW-DF2": -1.26, "optB88-vdW": -1.66, "spread": "0.71 eV (36%)"}, "vibrations": "calculated", "log10_prefactor_per_second_at_250_C": 13.8, "notes_on_the_results": {"doubts": ["By r²SCAN+rVV10 at 250 °C its product mostly falls back, so its rate rests on the assumed further step, and would be higher if that is quicker, as when its parts move apart on the metal or one of them desorbs.", "On its path the molecule comes near its periodic image, so the values include that contact.", "Its reaction energy is that of a lower form of the product, to which no way was calculated."]}}, "log10_rate_of_the_fastest_reaction_per_site_per_second": {"r²SCAN+rVV10": [4.1, 3.0, 0.1], "rev-vdW-DF2": [-1.0, -3.8, -5.7], "optB88-vdW": [3.6, 0.0, -2.5], "spread": [5.1, 6.8, 5.8]}, "other_reactions": [{"equation": "Hf(OtBu)₄ → C₁₆H₃₅HfO₄* + H*, by C–H scission", "doubts": ["Some of these results are doubtful; see the notes after them."], "r²SCAN+rVV10": {"reaction_energy_eV": -1.03}, "notes_on_the_results": {"doubts": ["Its reaction energy is that of a lower form of the product, to which no way was calculated."]}}]}, "Si₃N₄": {"cell": "2.33 nm², 210 atoms before the gas, 1×1 k-points and 540 eV", "whole_molecule": {"held_by": "2 bonds between its Hf and the face's N and 1 hydrogen bond between its O and the face's H", "shortest_distances_Å": {"its Hf to the face's N": 2.39, "its O to the face's H": 1.94}, "its_most_stretched_bond": "Hf–O, by 8%", "bader_charge_of_the_bound_molecule_e": -0.11, "binding_energy_eV": {"r²SCAN+rVV10": -1.5, "rev-vdW-DF2": -1.13, "optB88-vdW": -1.64, "HSE06-D3(BJ)": -1.54, "ωB97M-V": -1.7, "spread": "0.57 eV (38%)"}, "vibrations": "calculated", "desorption": {"log10_prefactor_per_second_at_250_C": 24.1, "log10_rate_constant_per_second": {"r²SCAN+rVV10": [7.4, 10.6, 12.7], "rev-vdW-DF2": [11.8, "at once", "at once"], "optB88-vdW": [5.6, 9.2, 11.6], "HSE06-D3(BJ)": [6.9, 10.2, 12.4], "ωB97M-V": [5.0, 8.6, 11.1], "spread": [6.8, null, null]}}}, "fastest_reaction_by_r²SCAN+rVV10_at_250_C": {"equation": "N–H* + Hf(OtBu)₄ → N–Hf(OtBu)₃* + tBuOH", "sort": "exchange of its OtBu with the face's N–H", "lengths_at_its_top_Å": {"N–H, parting": 1.28, "H–O, forming": 1.25, "Hf–N, forming": 2.27}, "barrier_eV": {"r²SCAN+rVV10": 0.52, "rev-vdW-DF2": 0.48, "optB88-vdW": 0.52, "HSE06-D3(BJ)": 0.53, "ωB97M-V": 0.63, "spread": "0.15 eV (29%)"}, "top_eV": {"r²SCAN+rVV10": -0.98, "rev-vdW-DF2": -0.64, "optB88-vdW": -1.12, "HSE06-D3(BJ)": -1.01, "ωB97M-V": -1.07, "spread": "0.48 eV (49%)"}, "reaction_energy_with_the_by_product_in_the_gas_eV": {"r²SCAN+rVV10": -0.61, "rev-vdW-DF2": -0.39, "optB88-vdW": -0.69, "HSE06-D3(BJ)": -0.77, "ωB97M-V": -0.72, "spread": "0.38 eV (62%)"}, "desorption_barrier_of_the_by_product_eV": {"r²SCAN+rVV10": 0.7, "rev-vdW-DF2": 0.57, "optB88-vdW": 0.77, "HSE06-D3(BJ)": 0.62, "ωB97M-V": 0.8, "spread": "0.23 eV (33%)"}, "vibrations": "calculated", "log10_prefactor_per_second_at_250_C": 13.2}, "log10_rate_of_the_fastest_reaction_per_site_per_second": {"r²SCAN+rVV10": [4.0, 2.7, 1.1], "rev-vdW-DF2": [1.0, -0.6, -1.6], "optB88-vdW": [4.1, 3.7, 2.2], "HSE06-D3(BJ)": [4.1, 3.0, 1.4], "ωB97M-V": [4.1, 3.5, 1.9], "spread": [3.1, 4.3, 3.8]}}}, "inhibitor_on_the_clean_surfaces": {"Cu(111)": {"cell": "0.88 nm², 64 atoms before the gas, 4×4 k-points and 510 eV", "whole_molecule": {"held_by": "1 bond between its S and the face's Cu", "shortest_distances_Å": {"its S to the face's Cu": 2.34}, "bader_charge_of_the_bound_molecule_e": 0.05, "binding_energy_eV": {"r²SCAN+rVV10": -1.14, "rev-vdW-DF2": -0.9, "optB88-vdW": -1.0, "spread": "0.24 eV (21%)"}, "vibrations": "calculated", "desorption": {"log10_prefactor_per_second_at_250_C": 17.3, "log10_rate_constant_per_second": {"r²SCAN+rVV10": [4.6, 7.0, 8.7], "rev-vdW-DF2": [7.4, 9.3, 10.6], "optB88-vdW": [6.3, 8.4, 9.9], "spread": [2.8, 2.3, 1.9]}}}, "fastest_reaction_by_r²SCAN+rVV10_at_250_C": {"equation": "BuSH → SBu* + H*, by S–H scission", "doubts": ["Some of these results are doubtful; see the notes after them."], "sort": "scission of its S–H bond", "lengths_at_its_top_Å": {"S–H, parting": 1.67}, "bader_charge_of_the_gas's_atoms_at_its_end_e": -0.68, "barrier_eV": {"r²SCAN+rVV10": 0.41, "rev-vdW-DF2": 0.47, "optB88-vdW": 0.56, "spread": "0.15 eV (37%)"}, "top_eV": {"r²SCAN+rVV10": -0.73, "rev-vdW-DF2": -0.43, "optB88-vdW": -0.44, "spread": "0.30 eV (41%)"}, "vibrations": "calculated", "log10_prefactor_per_second_at_250_C": 13.1, "notes_on_the_results": {"doubts": ["Its reaction energy is that of a lower form of the product, to which no way was calculated."]}}, "log10_rate_of_the_fastest_reaction_per_site_per_second": {"r²SCAN+rVV10": [5.4, 5.4, 5.3], "rev-vdW-DF2": [5.4, 5.2, 4.8], "optB88-vdW": [5.4, 5.2, 4.8], "spread": [0.0, 0.2, 0.5]}, "other_reactions": [{"equation": "BuSH → SH* + C₄H₉*", "doubts": ["Some of these results are doubtful; see the notes after them."], "notes_on_the_results": {"doubts": ["At 250 °C its product mostly falls back.", "Its reaction energy is that of a lower form of the product, to which no way was calculated."]}}]}, "Si₃N₄": {"cell": "1.16 nm², 105 atoms before the gas, 1×1 k-points and 510 eV", "whole_molecule": {"held_by": "1 hydrogen bond between its H and the face's N and 1 hydrogen bond between its S and the face's H", "shortest_distances_Å": {"its H to the face's N": 2.03, "its S to the face's H": 2.5}, "bader_charge_of_the_bound_molecule_e": -0.04, "binding_energy_eV": {"r²SCAN+rVV10": -0.77, "rev-vdW-DF2": -0.71, "optB88-vdW": -0.87, "HSE06-D3(BJ)": -0.88, "ωB97M-V": -0.77, "spread": "0.17 eV (22%)"}, "vibrations": "calculated", "desorption": {"log10_prefactor_per_second_at_250_C": 17.4, "log10_rate_constant_per_second": {"r²SCAN+rVV10": [9.4, 10.9, 11.9], "rev-vdW-DF2": [10.1, 11.5, 12.4], "optB88-vdW": [8.2, 9.9, 11.1], "HSE06-D3(BJ)": [8.0, 9.8, 11.0], "ωB97M-V": [9.4, 10.9, 11.9], "spread": [2.1, 1.7, 1.4]}}}, "fastest_reaction_by_r²SCAN+rVV10_at_250_C": {"equation": "NH₂* + BuSH → SBu* + NH₃", "sort": "condensation of its S–H with the face's N–H group", "lengths_at_its_top_Å": {"S–H, parting": 2.42, "H–N, forming": 1.02, "Si–S, forming": 2.84}, "barrier_eV": {"r²SCAN+rVV10": 1.05, "rev-vdW-DF2": 0.96, "optB88-vdW": 1.01, "HSE06-D3(BJ)": 1.03, "ωB97M-V": 1.07, "spread": "0.11 eV (10%)"}, "top_eV": {"r²SCAN+rVV10": 0.28, "rev-vdW-DF2": 0.25, "optB88-vdW": 0.14, "HSE06-D3(BJ)": 0.14, "ωB97M-V": 0.3, "spread": "0.16 eV (57%)"}, "reaction_energy_with_the_by_product_in_the_gas_eV": {"r²SCAN+rVV10": -0.19, "rev-vdW-DF2": -0.22, "optB88-vdW": -0.29, "HSE06-D3(BJ)": -0.34, "ωB97M-V": -0.2, "spread": "0.15 eV (79%)"}, "the_same_with_the_product_settled_to_a_lower_form_which_the_rates_do_not_use_eV": {"r²SCAN+rVV10": -0.32, "rev-vdW-DF2": -0.33, "optB88-vdW": -0.42, "HSE06-D3(BJ)": -0.46, "ωB97M-V": -0.36, "spread": "0.14 eV (44%)"}, "desorption_barrier_of_the_by_product_eV": {"r²SCAN+rVV10": 0.54, "rev-vdW-DF2": 0.51, "optB88-vdW": 0.57, "HSE06-D3(BJ)": 0.56, "ωB97M-V": 0.55, "spread": "0.06 eV (11%)"}, "vibrations": "calculated", "log10_prefactor_per_second_at_250_C": 11.6}, "log10_rate_of_the_fastest_reaction_per_site_per_second": {"r²SCAN+rVV10": [-5.6, -4.7, -4.0], "rev-vdW-DF2": [-5.3, -4.4, -3.8], "optB88-vdW": [-4.0, -3.3, -2.9], "HSE06-D3(BJ)": [-4.0, -3.4, -2.9], "ωB97M-V": [-5.8, -4.8, -4.1], "spread": [1.8, 1.5, 1.2]}, "other_reactions": [{"equation": "BuSH → SBu* + H*, by S–H scission, opening one of the face's Si–N bonds", "notes_on_the_results": {"doubts": ["At 250 °C its product mostly falls back."]}}]}}, "inhibitor_layers": {"Cu(111)": {"form": "a layer of C₄H₉S from BuSH, held by S–Cu bonds (BuSH → C₄H₉S* + ½ H₂)", "molecules_in_the_cell": 9, "molecules_per_nm2": 6.1, "height_Å": 7.9, "bonds_to_the_face": {"S–Cu": {"for_each_molecule": 3.0, "mean_Å": 2.31}}, "share_of_the_face_hidden_from_above": 0.97, "widest_opening_from_above_Å": 0.4, "widest_opening_with_one_missing_Å": 2.2, "energy_of_adding_the_first_eV": {"r²SCAN+rVV10": -1.59, "rev-vdW-DF2": -1.2, "optB88-vdW": -1.23, "spread": "0.39 eV (25%)"}, "loss_by_heat": {"equation": "C₄H₉S* → C₄H₉* + S*", "doubts": ["Some of these results are doubtful; see the notes after them."], "top_eV": {"r²SCAN+rVV10": 1.55, "rev-vdW-DF2": 1.43, "optB88-vdW": 1.41, "spread": "0.14 eV (9%)"}, "reaction_energy_eV": {"r²SCAN+rVV10": 1.39, "rev-vdW-DF2": 1.29, "optB88-vdW": 1.25, "spread": "0.14 eV (10%)"}, "vibrations": "calculated and estimated", "log10_rate_of_crossing_its_top_per_molecule_per_second": {"r²SCAN+rVV10": [-5.1, -1.6, 0.7], "rev-vdW-DF2": [-3.7, -0.5, 1.7], "optB88-vdW": [-3.4, -0.3, 1.9], "spread": [1.7, 1.3, 1.2]}, "notes_on_the_results": {"doubts": ["By r²SCAN+rVV10 at 250 °C its product mostly falls back, so its rate of crossing is an upper limit on its decomposing by this path.", "In C₄H₉S* → C₄H₉* + S* nothing was followed to the gas. Its products lie where the path ended, which may be far above their lowest places. So the molecule may decompose nearly as fast as it crosses that top."]}}, "loss_by_H₂O": {"equation": "C₄H₉S* + H₂O → BuSH + OH*", "doubts": ["Some of these results are doubtful; see the notes after them."], "top_eV": {"r²SCAN+rVV10": 0.93, "rev-vdW-DF2": 0.96, "optB88-vdW": 0.87, "spread": "0.09 eV (10%)"}, "reaction_energy_with_the_by_product_in_the_gas_eV": {"r²SCAN+rVV10": 1.75, "rev-vdW-DF2": 1.65, "optB88-vdW": 1.76, "spread": "0.11 eV (6%)"}, "the_same_with_the_product_settled_to_a_lower_form_which_the_rates_do_not_use_eV": {"r²SCAN+rVV10": 1.51, "rev-vdW-DF2": 1.42, "optB88-vdW": 1.52, "spread": "0.10 eV (7%)"}, "vibrations": "calculated", "notes_on_the_results": {"doubts": ["A stretch of its way has no located saddle, and a higher one may lie there.", "This is of H₂O's binding. No bound state of the whole molecule was found."]}}}, "Si₃N₄": {"height_Å": 4.0, "bonds_to_the_face": {"S–Si": {"for_each_molecule": 1.0, "mean_Å": 2.16}}, "share_of_the_face_hidden_from_above": 0.75, "widest_opening_with_one_missing_Å": 5.9, "face's_protons_left_in_the_cell": {"N–H": 9}, "energy_of_adding_the_first_eV": {"r²SCAN+rVV10": -0.42, "rev-vdW-DF2": -0.42, "optB88-vdW": -0.54, "HSE06-D3(BJ)": -0.61, "ωB97M-V": -0.45, "spread": "0.19 eV (45%)"}, "notes_on_the_results": {"doubts": ["By r²SCAN+rVV10 this form wouldn't be taken up in 100 s at 100 Pa and then stay for a second, between 100 and 300 °C, so the layer may not form."]}}}, "precursor_on_a_full_layer": {"Cu(111)": {"note": "These take the layer as given, though r²SCAN+rVV10 doesn't show it to stay at 350 °C.", "cell": "1.48 nm², with 234 atoms in the slab and its layer, 2×2 k-points and a cutoff of 540 eV", "whole_molecule": {"held_by": "no bond or hydrogen bond, going by distances", "shortest_distances_Å": {"its H to an inhibitor's H": 2.21}, "height_of_its_Hf_above_the_undisturbed_layer's_highest_heavy_atom_Å": 4.4, "bader_charge_of_the_bound_molecule_e": 0.01, "binding_energy_eV": {"r²SCAN+rVV10": -0.57, "rev-vdW-DF2": -0.51, "optB88-vdW": -0.9, "spread": "0.39 eV (68%)"}, "vibrations": "estimated", "desorption": {"log10_rate_constant_per_second": {"r²SCAN+rVV10": ["at once", "at once", "at once"], "rev-vdW-DF2": ["at once", "at once", "at once"], "optB88-vdW": [11.4, "at once", "at once"]}}}, "fastest_reaction_by_r²SCAN+rVV10_at_250_C": {"equation": "[C₄H₉S]* + Hf(OtBu)₄ → OtBu* + [C₄H₉S]Hf(OtBu)₃, where the inhibitor's group is in square brackets", "doubts": ["Its way in between the inhibitors wasn't followed all the way from the gas, and may have a higher point.", "Some of these results are doubtful; see the notes after them."], "sort": "an attack at the S that anchors the inhibitor, with a ligand going to the face's Cu", "lengths_at_its_top_Å": {"Hf–O, parting": 3.0, "Hf–S, forming": 2.65}, "vibrations": "estimated", "log10_prefactor_per_second_at_250_C": 12.8, "notes_on_the_results": {"doubts": ["Its saddle wasn't followed down to the reactants and the products.", "The surface without what leaves was built afresh from the undisturbed layer, which gave a lower form than the search's own. No path to that form was searched.", "The search drew one of the face's own Cu atoms 9.2 Å up, and the energies include that. No barrier to that was calculated.", "The search drew one of the face's own Cu atoms 9.8 Å up in the products, and the energies include that. No barrier to that was calculated."]}}, "log10_rate_of_the_fastest_reaction_per_site_per_second": {"rev-vdW-DF2": [-30.5, -25.5, -22.1], "optB88-vdW": [-24.3, -19.6, -16.9]}, "other_reactions": [{"equation": "Hf(OtBu)₄ → Hf(OtBu)₃* + OtBu*", "doubts": ["Its way in between the inhibitors wasn't followed all the way from the gas, and may have a higher point.", "Some of these results are doubtful; see the notes after them."], "notes_on_the_results": {"doubts": ["At 250 °C its product mostly falls back.", "Its saddle wasn't followed down to the reactants and the products.", "Its product is a neutral CuHfC₂₀H₄₅SO₄ with no bond to the face or the layer, which could desorb. That wasn't calculated, so its rate isn't that of anything's staying, and leaves out any escape before that product falls back.", "The search moved inhibitors by up to 2.3 Å across the face, and the energies include that. No barrier to those moves was calculated, so the layer may block more than this shows.", "The search drew one of the face's own Cu atoms 9.3 Å up, and the energies include that. No barrier to that was calculated.", "The search drew one of the face's own Cu atoms 9.6 Å up in the products, and the energies include that. No barrier to that was calculated.", "Other bonds changed too, or an inhibitor was pushed up, and the energies include that."]}}]}, "Si₃N₄": "It wasn't calculated, since this layer isn't shown to stay at any of these temperatures, by any of the methods."}, "precursor_on_a_layer_with_one_molecule_missing": {"Cu(111)": {"note": "These take the layer as given, though r²SCAN+rVV10 doesn't show it to stay at 350 °C.", "cell": "1.48 nm², with 220 atoms in the slab and its layer, 2×2 k-points and a cutoff of 540 eV", "whole_molecule": {"held_by": "no bond or hydrogen bond, going by distances", "shortest_distances_Å": {"its Hf to an inhibitor's H": 2.97}, "height_of_its_Hf_above_the_undisturbed_layer's_highest_heavy_atom_Å": 3.1, "bader_charge_of_the_bound_molecule_e": 0.02, "binding_energy_eV": {"r²SCAN+rVV10": -0.88, "rev-vdW-DF2": -0.74, "optB88-vdW": -1.23, "spread": "0.49 eV (56%)"}, "vibrations": "estimated", "desorption": {"log10_rate_constant_per_second": {"r²SCAN+rVV10": [11.7, "at once", "at once"], "rev-vdW-DF2": ["at once", "at once", "at once"], "optB88-vdW": [7.5, 10.1, 11.8]}}}, "fastest_reaction_by_r²SCAN+rVV10_at_250_C": {"equation": "Hf(OtBu)₄ → C₁₆H₃₅HfO₄* + H*, by C–H scission", "doubts": ["Some of these results are doubtful; see the notes after them."], "sort": "scission of one of its C–H bonds", "lengths_at_its_top_Å": {"C–H, parting": 1.69}, "barrier_eV": {"r²SCAN+rVV10": 2.72, "rev-vdW-DF2": 2.71, "optB88-vdW": 2.47, "spread": "0.25 eV (9%)"}, "reaction_energy_eV": {"r²SCAN+rVV10": 1.21, "rev-vdW-DF2": 1.31, "optB88-vdW": 0.59, "spread": "0.72 eV (60%)"}, "vibrations": "estimated", "log10_prefactor_per_second_at_250_C": 10.8, "notes_on_the_results": {"doubts": ["By r²SCAN+rVV10 at 250 °C its H could return within a second, so its rate holds only if that H is carried off.", "Its saddle wasn't followed down to the reactants and the products.", "The search drew one of the face's own Cu atoms 2.0 Å up, and the energies include that. No barrier to that was calculated.", "The search drew one of the face's own Cu atoms 2.9 Å up in the products, and the energies include that. No barrier to that was calculated."]}}, "log10_rate_of_the_fastest_reaction_per_site_per_second": {"r²SCAN+rVV10": [-27.1, -23.2, -20.4], "rev-vdW-DF2": [-27.4, -23.0, -19.9], "optB88-vdW": [-20.0, -16.8, -14.2], "spread": [7.4, 6.4, 6.2]}, "other_reactions": [{"equation": "[C₄H₉S]* + Hf(OtBu)₄ → OtBu* + [C₄H₉S]Hf(OtBu)₃, where the inhibitor's group is in square brackets", "doubts": ["Its way in between the inhibitors wasn't followed all the way from the gas, and may have a higher point.", "Some of these results are doubtful; see the notes after them."], "notes_on_the_results": {"doubts": ["Its saddle wasn't followed down to the reactants and the products.", "The surface without what leaves was built afresh from the undisturbed layer, which gave a lower form than the search's own. No path to that form was searched.", "The search drew one of the face's own Cu atoms 7.8 Å up, and the energies include that. No barrier to that was calculated.", "The search drew one of the face's own Cu atoms 8.0 Å up in the products, and the energies include that. No barrier to that was calculated."]}}]}, "Si₃N₄": "It wasn't calculated, since this layer isn't shown to stay at any of these temperatures, by any of the methods."}, "comparison": {"about": "These are calculated steps on ideal slabs, and no forecast of whether or where a film grows, even where the methods agree. A rule that we built on such steps called 22 of 50 published cases of selective deposition rightly (44%), where always saying “no selectivity” gets 25. What follows comes from the same states as the rates above. The precursor's uptake is how often an empty site gains it for at least a second. Where the bound molecule stays that long, every collision is assumed to count, less any that a calculated saddle before that state turns back. Otherwise it's the collisions times the chance of its likeliest reaction that leaves its central atom there. It has a range where a product can fall back or carry that atom off, or where the whole molecule, if it ignored its neighbours, would fill most sites but leaves within a second, as the further step that uses that state up takes a second or no time. Where r²SCAN+rVV10 has a by-product leave within that second, its calculated exit is the further step, and gives no range. By our own criterion the inhibitor stays where a lone molecule takes the layer's form within 100 s at 100 Pa, and then can't return to the gas within a second. A form that loses an H to a metal, or an acidic one to a bare metallic nitride's N or a metal's adsorbed O (whose hop to the metal is assumed), stays instead unless it's over 0.2 eV uphill in free energy, with that H adsorbed or gone as H₂ at 0.1 Pa, and always where we lack the H's energy. The layer is then taken to be complete, unless heat removes one of its molecules, or takes one over the top of a scission on a metal (other than a β hydrogen's), within a second, which may only thin it, and the precursor then has no rate. Nor has it where a form that wouldn't last crosses such a top, or loses one of two fragments other than H, sooner than it returns to the gas. Otherwise, where no form stays the surface is taken to be clean, though a few molecules may still break there, and where only another form does, whose layer wasn't calculated, the precursor has no rate. A layer is full by our own cut-off on what a further molecule gains, and a missing molecule's site is as it was before the inhibitor came. Further bonds, cross-links and reactions of a molecule's leftover ligands are left out, and only a few sorts of loss were searched. A form that has given off a by-product is assumed not to return, though on a hydroxylated oxide it might, by taking a neighbouring OH's proton.", "the_inhibitor's_fate": {"Cu(111)": {"r²SCAN+rVV10": ["stays", "stays", "may decompose"], "rev-vdW-DF2": ["stays", "stays", "may decompose"], "optB88-vdW": ["stays", "stays", "thins or decomposes"]}, "Si₃N₄": {"r²SCAN+rVV10": ["reacts too slowly to stay", "reacts too slowly to stay", "reacts too slowly to stay"], "rev-vdW-DF2": ["reacts too slowly to stay", "reacts too slowly to stay", "reacts too slowly to stay"], "optB88-vdW": ["reacts too slowly to stay", "reacts too slowly to stay", "reacts too slowly to stay"], "HSE06-D3(BJ)": ["reacts too slowly to stay", "reacts too slowly to stay", "reacts too slowly to stay"], "ωB97M-V": ["reacts too slowly to stay", "reacts too slowly to stay", "reacts too slowly to stay"]}}, "log10_of_the_precursor's_uptake_on_Cu(111)_over_that_on_Si₃N₄": {"without the inhibitor": {"r²SCAN+rVV10": [0.0, 0.4, "-1.1 to 2.6"], "rev-vdW-DF2": [-2.0, "-3.2 to -0.3", "-4.1 to 0.2"], "optB88-vdW": [-0.5, "-3.7 to -0.7", "-4.7 to -0.3"], "spread": [2.0, 4.1, 3.6]}}, "at_250_C": {"the inhibitor": "By r²SCAN+rVV10, on Cu(111) the inhibitor stays, and on Si₃N₄ it reacts too slowly to stay. On Cu(111) heat breaks up a better-held molecule of the layer in very roughly 10^2 s (C₄H₉S* → C₄H₉* + S*, +1.4 eV), though its fragments lie so high, where its path ended, that they would nearly always rejoin. What that leaves can differ from the calculated gap. On Si₃N₄ the inhibitor would react in about 10^4.7 s, so a longer dose or a slightly lower barrier would leave some of it.", "without the inhibitor": "By r²SCAN+rVV10, on Cu(111) the precursor is taken up by reacting (Hf(OtBu)₄ → Hf(OtBu)₃* + OtBu*), at about 10^3 s⁻¹. On Si₃N₄ the precursor is taken up by reacting (N–H* + Hf(OtBu)₄ → N–Hf(OtBu)₃* + tBuOH), at about 10^3 s⁻¹. Its calculated uptake is within tenfold on the two by r²SCAN+rVV10, but left undecided between the two by rev-vdW-DF2 and optB88-vdW. It's over 1 s⁻¹ on both by r²SCAN+rVV10 and optB88-vdW."}}, "run_times": {"about": "Measured hours of all the calculations that this pair draws on, most of which other records share. A card is a GPU.", "programs": ["dft", "dft", "PET-MAD-S 1.6.0", "dft-python", "simple-dftd3 1.7"], "r²SCAN+rVV10": {"core_hours": 3927.34}, "rev-vdW-DF2": {"core_hours": 391.34}, "optB88-vdW": {"core_hours": 416.67}, "HSE06-D3(BJ)": {"core_hours": 0.27, "card_hours": 0.1}, "ωB97M-V": {"core_hours": 0.7, "card_hours": 0.24}, "searches, and other runs": {"core_hours": 1224.36, "card_hours": 0.28}}}